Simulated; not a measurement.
{"formula": "Ca2TiO4", "space_group": "I4/mmm", "property": "large polarons", "method": {"name": "r²SCAN, by Fröhlich's model and Feynman's solution of it, from the band masses, the Born charges and the vibrations at Γ", "program": "dft", "known_error": "In our tests on six simple semiconductors and halides, the electrons' coupling lay within 20% of the value that follows from measurements in five (listed by Devreese, arXiv:cond-mat/0004497) and was half of it in CuCl (whose measured phonon we took from memory), and holes, edges of d or f bands and compounds of Pb, Bi or Po weren't tested."}, "notes": ["Masses are in electron masses, at the polar phonons' energy from each band edge, and α is the Fröhlich coupling. The model leaves out short-range forces, which can trap a carrier whatever its α.", "Here k is in the reciprocal vectors of the cell that is given.", "The remaining notes are on the crystal's structure and ground state.", "The gap in r²SCAN is typically 20 to 30% too narrow, by our tests."], "caution": "The crystal's structure or ground state is in some doubt; see the notes after the results.", "values": {"electron_frohlich_coupling": 3.01, "electron_polaron_binding_meV": 213, "electron_polaron_mass_m_e": 1.8, "hole_frohlich_coupling": 3.96, "hole_polaron_binding_meV": 293, "hole_polaron_mass_m_e": 4.6, "mean_longitudinal_polar_phonon_meV": 69}, "structure": {"cell": {"a": 3.817, "c": 11.887}, "sites": [["Ca", "4e", 0, 0, 0.3538], ["Ti", "2a", 0, 0, 0], ["O", "4c", 0, 0.5, 0], ["O", "4e", 0, 0, 0.1657]], "relaxed_in": "r²SCAN", "starting_structure": "a calculated one from the Materials Project"}, "ground_state": {"method": "r²SCAN", "program": "dft", "energy_above_hull_meV_per_atom": 43, "magnetic_order": "none"}, "notes_on_the_results": {"notes": ["ε∞ is 4.63 and ε₀ is too large to be sure of, and 1/ε∞ − 1/ε₀, as a mean over directions, is 0.211. The longitudinal polar modes that screen most lie between 26 and 102 meV. One mean stands for them only roughly.", "Electrons, at Γ: the conductivity mass is 0.66, and α uses ⟨√m⟩² = 0.95. Summed over the polar modes, α is 3.01, and with a mean phonon of 68 meV the length √(ħ/2mω) is 7.7 Å. The polaron is bound by 213 meV, and its mass is 1.8. With the band's anisotropy, the coupling adds to the polaron's mass, to first order, as α = 4.32 would in a round band. By direction and band, the masses run from about 0.42 to 70 or more, so one mass stands for them only roughly. Many carriers would lie further from the edge than the band was followed, so the conductivity mass and the polaron's mass are rough. At 0.53 Å⁻¹ from this edge the band is still within 0.01 eV of it, so these carriers' values are rough.", "Holes, at the zone-boundary point k = (0.5, 0.5, 0): the conductivity mass is 1.5, and α uses ⟨√m⟩² = 1.7. Summed over the polar modes, α is 3.96, and with a mean phonon of 70 meV the length √(ħ/2mω) is 5.7 Å. The polaron is bound by 293 meV, and its mass is 4.6. With the band's anisotropy, the coupling adds to the polaron's mass, to first order, as α = 4.77 would in a round band. By direction and band, the masses run from about 0.82 to 6.4 or more, so one mass stands for them only roughly. So heavy a carrier, with so short a length, may really be a small polaron, which this model doesn't describe.", "Each band within 0.12 eV of an edge is calculated out to 0.4 Å⁻¹ from it, and interpolated smoothly between the calculated directions. The conductivity mass is from the carriers' mean squared speed in those bands, by Boltzmann's weights. Their kT is set to two fifths of the phonons' energy, so that a parabolic band's current would be carried at that energy.", "For the coupling and the range of masses, a band is taken as a parabola in each direction, which understates α and the polaron's mass where it flattens further out. Where it doesn't reach the phonons' energy, the parabola is fitted where it comes nearest to that, and is rough. In the coupling, a split-off band counts by its Boltzmann factor at 300 K, or is left out if it's over 0.04 eV away and flat in some direction. A polaron's mass is the conductivity mass times the factor that Feynman's whole solution gives for the ellipsoid that best fits its band.", "The remaining notes are on the crystal's structure and ground state.", "The crystal lies 43 meV per atom above another structure of this formula, one built by analogy with a form of Ca₂GeO₄, in space group Pnma."]}, "run_times": {"this_property": ["r²SCAN DFPT Γ-point phonons, permittivity and Born charges with their ground state (7 atoms, 200 k-points, further k-points of its own for the field's response): 13 s on 16 vCPUs (AMD EPYC).", "r²SCAN single point with band energies, 3 runs (7 atoms, 100 k-points): from 7 s (bands at 49 k-points) to 27 s (bands at 338 k-points) on 4 vCPUs, summing to 41 s.", "Together these used 6.2 vCPU-minutes."]}}